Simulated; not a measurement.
{"formula": "AgAlS2", "space_group": "I-42d", "property": "the gap, split-off energies, and Rashba and valley splittings of an insulator", "method": {"name": "a study of the band edges with spin–orbit coupling, starting from the crystal as relaxed in r²SCAN", "program": "dft", "settings": {"functional": "r2SCAN"}, "run_in": "r²SCAN with spin–orbit coupling", "as_run": ["The DFT code calculated the crystal again in r²SCAN with spin–orbit coupling, self-consistently and with no atom moved."], "in_general": "The DFT code finds the band edges self-consistently with spin–orbit coupling, on the ground state's structure. A Rashba or other linear coefficient is half the slope at which the spins' branches part, from where time reversal joins them. In r²SCAN, split-off energies lie typically 5% under the measurements in Carrier and Wei (arXiv:cond-mat/0403409). One giant Rashba splitting matches Sakano's photoemission (arXiv:1205.3005). The gaps are too narrow. The DFT code gives the levels and spins. Our own scripts take their differences and slopes, and take the crystal field out of a split-off energy by Hopfield's model."}, "notes": ["The DFT code calculated the crystal again in r²SCAN with spin–orbit coupling, self-consistently and with no atom moved."], "values": {"band_gap_with_spin–orbit_coupling_in_r²SCAN_in_eV": 2.49, "split-off_energy_of_the_valence_edge_in_r²SCAN_in_eV": null, "spin_splitting_at_the_valence_edge_in_r²SCAN_in_meV": 5, "linear_coefficient_of_the_valence_edge's_spin_splitting_in_r²SCAN_in_eV_Å": null, "share_of_Rashba's_pattern_in_the_valence_edge's_spins_in_r²SCAN_in_%": null, "share_of_the_valence_edge's_spins_on_one_axis_in_r²SCAN_in_%": null, "overall_share_of_the_valence_edge's_spins_on_one_axis_in_r²SCAN_in_%": null, "split-off_energy_of_the_conduction_edge_in_r²SCAN_in_eV": null, "spin_splitting_at_the_conduction_edge_in_r²SCAN_in_meV": 0, "linear_coefficient_of_the_conduction_edge's_spin_splitting_in_r²SCAN_in_eV_Å": 0.01, "share_of_Rashba's_pattern_in_the_conduction_edge's_spins_in_r²SCAN_in_%": 0, "share_of_the_conduction_edge's_spins_on_one_axis_in_r²SCAN_in_%": null, "overall_share_of_the_conduction_edge's_spins_on_one_axis_in_r²SCAN_in_%": null, "valley_splitting_of_the_valence_edge_in_r²SCAN_in_meV": 5}, "structure": {"cell": {"a": 5.732, "c": 10.34}, "sites": [["Ag", "4a", 0, 0, 0], ["Al", "4b", 0, 0, 0.5], ["S", "8d", 0.2953, 0.25, 0.125]], "relaxed_in": "r²SCAN", "starting_structure": "a measured one from the Crystallography Open Database"}, "notes_on_the_results": {"notes": ["Band gap with the coupling: 2.49 eV, indirect, from a point near k = (0.57, 0, 0) to Γ, against 2.50 eV without it. At the conduction edge's k-point the direct gap is only 16 meV wider. Here k is in the reciprocal axes of the conventional cell.", "Without the coupling, neither edge is a threefold level that lies clear of the other bands, so no split-off energy is given.", "Spins at the valence edge: the band's two branches lie 5.3 meV apart. The edge is a valley away from the k-points at which time reversal makes them meet, so it has no linear coefficient. Of such points the band comes nearest to the edge at Γ, 16 meV lower, near which its branches part by 2αk, with α of 0.06 eV Å across [0 0 1] and next to nothing along it.", "Spins at the conduction edge: the band's two branches lie within 1 meV of each other. Near Γ they have no splitting that is linear in k, or one with a coefficient under 0.05 eV Å."]}, "run_times": {"this_calculation": ["r²SCAN+SOC single point with band energies (8 atoms, 75 k-points, with a search for the band edges over many further k-points): 11 s on 16 vCPUs (AMD EPYC)."]}}